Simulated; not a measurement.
{"title": "AsH₂* → AsH* + H*, at the two atoms of one dimer (Ge–AsH₂ and Ge–H) on Si(001)-2×1, with its top layer of Ge", "sort": "decomposition of an adsorbed fragment", "process": "epitaxy on Si from the vapour, or its doping, pretreatment or contamination", "equation": "AsH₂* → AsH* + H*", "surface": "Si(001)-2×1, with its top layer of Ge: rows of dimers, eight to a cell. It is clean but for the reacting site. The site is the two atoms of one dimer (Ge and Ge), of which the first bears AsH₂ and the second H. In the equation, * marks a group on the surface.", "series": [{"series": "decomposition of an adsorbed fragment, as the reaction changes (crystal: Si; face: (001)-2×1; cover of the other sites: none; site: the two atoms of one dimer; other atom's group: H; top layers: with its top layer of Ge)", "what_changes": "the reaction", "here": "AsH₂* → AsH* + H*, at the two atoms of one dimer (Ge–AsH₂ and Ge–H)"}, {"series": "decomposition of an adsorbed fragment, as the top layers change (reaction: AsH₂* → AsH* + H*; crystal: Si; face: (001)-2×1; cover of the other sites: none; site: the two atoms of one dimer; other atom's group: H)", "what_changes": "the top layers", "here": "with its top layer of Ge, at the two atoms of one dimer (Ge–AsH₂ and Ge–H)"}], "method": {"slab": "The slab has 7 atomic layers, and was built at the bulk's r²SCAN+rVV10 lattice constants. Its lowest two layers are held, as is the underside's ending of H. The top's reconstruction and cover were chosen, and weren't tested against others. For this record DFT relaxed all but the 64 held atoms of the slab's 148 (Ge₁₆Si₉₆AsH₃₅), in a periodic cell of 15.37 by 15.37 Å at 90° (2.36 nm²) that is 25 Å high.", "dft": "Plane-wave PAW DFT in our DFT code, with a cutoff of 510 eV (around which the plane waves fade out), the single k-point (0.25, 0.25), Gaussian smearing of 0.02 eV and a dipole correction. Structures were converged on r²SCAN+rVV10's own forces, to 0.03 eV/Å unless a doubt says otherwise, by our optimiser, in which a learned potential only chooses the next point. Each energy is then a single point with a search for lower electronic states, magnetic ones included. The values in HSE06-D3(BJ), rev-vdW-DF2 and RPBE are such single points on r²SCAN+rVV10's structures, and not those methods' own minima or saddles. RPBE has no dispersion term, so can put a state that dispersion binds, as it does a large adsorbed molecule, far too high.", "search": "Paths were searched with the potential PET-MAD (PET-MAD-S 1.6, learned from r²SCAN without spin), with D3(BJ) added. From 16 choices of reacting atoms it relaxed 111 poses with the bonds half made, tried to climb from 16 of them to saddles, and drove the bonds from 10 other starts, and found 8 paths, repeats included. The choices were of these sorts: the group's H moves to a surface Ge atom that is two bonds from its site, and its As atom bonds to a surface Ge atom that is bonded to its site; the group's H moves to a surface Ge atom that is two bonds from its site, and its As atom bonds to a surface Ge atom that is two bonds from its site; the group's H moves to a surface Ge atom that is two bonds from its site, and its As atom bonds to a surface Ge atom that is three or more bonds from its site; the group's H moves to a surface Ge atom that is three or more bonds from its site, and its As atom bonds to a surface Ge atom that is bonded to its site; the group's H moves to a surface Ge atom that is three or more bonds from its site, and its As atom bonds to a surface Ge atom that is two bonds from its site; the group's H moves to a surface Ge atom that is three or more bonds from its site, and its As atom bonds to a surface Ge atom that is three or more bonds from its site. 3 of the lowest paths were then tried in DFT. The record gives one that runs downhill from the gas if there is one, and otherwise the lowest, preferring those without side reactions. Each saddle has a negative curvature in DFT, and was followed down on both sides. A lower path, or another reaction altogether, may exist.", "zero_point_terms": "They are harmonic, from the vibrations of 12 atoms at and around the reacting bonds, with all the others held. Each is for r²SCAN+rVV10's own states, and needn't suit a method whose value is between others."}, "known_errors": ["This sort of step missed our check against measurements. Against a barrier that we estimated from the measured lifetime of SiH₃ on Si(001) and an assumed prefactor, with zero-point terms added and the lowest of our mechanisms, r²SCAN+rVV10 was 0.34 eV too low (36% of its size). On the same structures the error was 0.34 eV (37%) in HSE06-D3(BJ), 0.53 eV (56%) in rev-vdW-DF2, 0.40 eV (43%) in RPBE.", "In 94 random steps of this kind, a second search with two to four times the tries found a path more than 0.1 eV lower, or one with no barrier, in 6, where barriers averaged 1.0 eV. Six slower ones hadn't ended, and neither search can find a mechanism that wasn't among its routes.", "On our structures, mostly of non-metals, VASP's single points repeated 133 of r²SCAN+rVV10's barriers to 0.008 eV on average (1% of their mean size), and 159 reaction energies to 0.012 eV (1%). A finer k-mesh moved such values by under 0.01 eV on average (under 1%), and by 0.17 eV at most.", "Energies are electronic ones, extrapolated to no smearing, with no zero-point, thermal or entropy terms and no spin–orbit coupling. They hold for this slab and coverage, and the slab's size wasn't varied for this case."], "doubts": ["Some of these results are doubtful; see the notes after them."], "reacting_bonds": {"site_and_mechanism": "the group's H moves to a surface Ge atom that is two bonds from its site, and its As atom bonds to a surface Ge atom that is two bonds from its site", "bonds_to_form": ["H147–Ge15", "As146–Ge7"], "bonds_to_break": ["As146–H147"]}, "outcome": "Two saddles were found on the path.", "values": [{"quantity": "barrier", "definition": "The energy of saddle 1 less that of the surface before the step. It's the path's largest rise from a minimum to a later saddle. The path itself starts 0.33 eV above the latter, and no barrier between those two was calculated.", "eV": {"r²SCAN+rVV10": 0.83, "HSE06-D3(BJ)": 0.97, "rev-vdW-DF2": 0.98, "RPBE": 1.02}, "agreement": "The slab's 3 methods with dispersion span 0.15 eV, or 18% of r²SCAN+rVV10's value.", "zero_point_term_to_add_eV": {"r²SCAN+rVV10": -0.1}}, {"quantity": "reverse barrier", "definition": "The energy of saddle 1 less that of the path's end. It's the largest such rise on the way back from the path's end.", "eV": {"r²SCAN+rVV10": 0.85, "HSE06-D3(BJ)": 0.87, "rev-vdW-DF2": 0.67, "RPBE": 0.65}, "agreement": "The slab's 3 methods with dispersion span 0.20 eV, or 24% of r²SCAN+rVV10's value.", "zero_point_term_to_add_eV": {"r²SCAN+rVV10": -0.1}}, {"quantity": "reaction energy", "definition": "The energy of the path's end less that of the surface before the step. It's negative where the step releases energy. The product is the minimum in which this path ends, relaxed again from a start with unpaired spins, and may not be the lowest.", "eV": {"r²SCAN+rVV10": -0.01, "HSE06-D3(BJ)": 0.11, "rev-vdW-DF2": 0.3, "RPBE": 0.38}, "agreement": "The slab's 3 methods with dispersion lie on both sides of zero, and span 0.31 eV.", "zero_point_term_to_add_eV": {"r²SCAN+rVV10": 0.01}}, {"quantity": "reaction energy to the lowest product found", "definition": "The same equation's energy, to the lowest product of a separate search over sites and conformers, which a learned potential proposed and DFT relaxed. No path to that product was calculated. This case's series take this value. Its route or site, before it relaxed: the group's H moves to a surface Ge atom that is three or more bonds from its site, and its As atom bonds to a surface Ge atom that is two bonds from its site. In it Ge7 is bonded to Si23, Si19, Ge8 and As146; Ge8 is bonded to H148, Si24, Si20 and Ge7; As146 is bonded to H147, Ge7 and Ge11; H148 is bonded to Ge8.", "eV": {"r²SCAN+rVV10": -0.38, "HSE06-D3(BJ)": -0.31, "rev-vdW-DF2": -0.26, "RPBE": -0.18}, "agreement": "The slab's 3 methods with dispersion agree on the sign, and span 0.12 eV, or 32% of r²SCAN+rVV10's value. RPBE, without dispersion, has the same sign as r²SCAN+rVV10."}], "rate_constants": {"about": "log₁₀ of rates in s⁻¹ over one saddle at one site, by harmonic transition-state theory. Each takes its method's energies, and r²SCAN+rVV10's quantum vibrations of the atoms that the zero-point terms cover, with those under 50 cm⁻¹ raised to that. The spread is that of the methods with dispersion. It isn't the whole error, since tunnelling, other paths, anharmonic motion and the other atoms' entropy are left out. None is given where a barrier is too low for the theory, or from a molecule that the method binds by under 3kT. They haven't been checked against measurements, and aren't rates of growth or etching.", "tables": [{"of": "From the surface before the step over saddle 1.", "rates": [{"celsius": 400, "log10_per_second": {"r²SCAN+rVV10": 7.0, "HSE06-D3(BJ)": 5.9, "rev-vdW-DF2": 5.9, "RPBE": 5.5}, "spread_in_decades": 1.1}, {"celsius": 600, "log10_per_second": {"r²SCAN+rVV10": 8.3, "HSE06-D3(BJ)": 7.5, "rev-vdW-DF2": 7.4, "RPBE": 7.2}, "spread_in_decades": 0.9}, {"celsius": 800, "log10_per_second": {"r²SCAN+rVV10": 9.1, "HSE06-D3(BJ)": 8.5, "rev-vdW-DF2": 8.4, "RPBE": 8.2}, "spread_in_decades": 0.7}, {"celsius": 1000, "log10_per_second": {"r²SCAN+rVV10": 9.7, "HSE06-D3(BJ)": 9.2, "rev-vdW-DF2": 9.1, "RPBE": 8.9}, "spread_in_decades": 0.6}]}, {"of": "Backwards from the path's end over saddle 1.", "rates": [{"celsius": 400, "log10_per_second": {"r²SCAN+rVV10": 7.8, "HSE06-D3(BJ)": 7.7, "rev-vdW-DF2": 9.1, "RPBE": 9.3}, "spread_in_decades": 1.4}, {"celsius": 600, "log10_per_second": {"r²SCAN+rVV10": 9.2, "HSE06-D3(BJ)": 9.1, "rev-vdW-DF2": 10.2, "RPBE": 10.3}, "spread_in_decades": 1.1}, {"celsius": 800, "log10_per_second": {"r²SCAN+rVV10": 10.0, "HSE06-D3(BJ)": 9.9, "rev-vdW-DF2": 10.8, "RPBE": 11.0}, "spread_in_decades": 0.9}, {"celsius": 1000, "log10_per_second": {"r²SCAN+rVV10": 10.6, "HSE06-D3(BJ)": 10.5, "rev-vdW-DF2": 11.3, "RPBE": 11.4}, "spread_in_decades": 0.8}]}]}, "states": {"about": "All of these are r²SCAN+rVV10's, unless a key names another method. An atom's number is its place in the cell, and a bonded neighbour is any atom within about 1.3 times the sum of the covalent radii, which at a saddle can be a mere contact. Energies count from the surface before the step, with any arriving gas far away. An imaginary wavenumber is from DFT's curvature along a direction that the optimiser's model gave, so its size is a lower limit. Stiff vibrations are the harmonic ones above 1300 cm⁻¹, of the atoms around the reacting bonds alone. Bader's charges are left out where their basins were doubtful, and on a slab with covalent bonds between like atoms, where their signs can mislead. Löwdin's are on another scale, and are too positive by the electrons that their orbitals miss, as their mean shows. Atoms' moments are Hirshfeld's. A slab's gap and edges are those of the whole thin slab at its k-points, surface states and underside included, so they aren't the material's own. Those points omit Γ, so they can overstate even the slab's gap, and serve only to compare states. The dipole is the whole cell's, and is positive where its positive end is on top.", "in_order": [{"state": "the surface before the step", "is": "a minimum", "energy_eV": 0.0, "lengths_Å": {"H147–Ge15": 3.26, "As146–Ge7": 4.2, "As146–H147": 1.52}, "stiff_vibrations_per_cm": [2120, 2149], "bonded_neighbours_Å": {"Ge7": "Si19 2.45, Si23 2.46, Ge8 2.50", "Ge15": "Si31 2.45, Si27 2.46, Ge16 2.50", "As146": "H147 1.52, H148 1.53, Ge11 2.44", "H147": "As146 1.52"}, "loewdin_charges_e": {"Ge7": -0.16, "Ge15": -0.16, "As146": 0.05, "H147": 0.02, "mean of all atoms": 0.04}, "gap_eV": {"r²SCAN+rVV10": 0.9, "HSE06-D3(BJ)": 1.31}, "band_edges_from_the_vacuum_eV": {"r²SCAN+rVV10": {"highest_filled": -5.33, "lowest_empty": -4.43}, "HSE06-D3(BJ)": {"highest_filled": -5.49, "lowest_empty": -4.19}}, "dipole_e_Å": -0.06}, {"state": "the path's start", "is": "a minimum", "energy_eV": 0.33, "lengths_Å": {"H147–Ge15": 3.55, "As146–Ge7": 4.24, "As146–H147": 1.52}}, {"state": "saddle 1", "is": "a saddle", "energy_eV": 0.83, "lengths_Å": {"H147–Ge15": 1.72, "As146–Ge7": 5.19, "As146–H147": 1.96}, "angles_deg": {"As146–H147–Ge15": 144, "H147–As146–Ge7": 136}, "imaginary_wavenumber_per_cm": 895, "stiff_vibrations_per_cm": [2117], "bonded_neighbours_Å": {"Ge7": "Si19 2.45, Si23 2.45, Ge8 2.50", "Ge15": "H147 1.72, Si27 2.38, Si31 2.41, Ge16 2.50", "As146": "H148 1.53, H147 1.96, Ge11 2.45", "H147": "Ge15 1.72, As146 1.96"}, "loewdin_charges_e": {"Ge7": -0.15, "Ge15": 0.04, "As146": 0.06, "H147": -0.02, "mean of all atoms": 0.04}, "moments_muB": {"cell": -2.0, "Ge16": -0.57, "As146": -0.48, "Ge15": -0.26}, "gap_eV": {"r²SCAN+rVV10": 0.67, "HSE06-D3(BJ)": 1.02}, "dipole_e_Å": -0.03}, {"state": "intermediate 1", "is": "a minimum", "energy_eV": 0.37, "lengths_Å": {"H147–Ge15": 1.53, "As146–Ge7": 4.23, "As146–H147": 4.03}}, {"state": "saddle 2", "is": "a saddle", "energy_eV": 0.47, "lengths_Å": {"H147–Ge15": 1.53, "As146–Ge7": 3.03, "As146–H147": 5.17}, "angles_deg": {"As146–H147–Ge15": 95, "H147–As146–Ge7": 136}, "imaginary_wavenumber_per_cm": 46, "stiff_vibrations_per_cm": [2068, 2111], "bonded_neighbours_Å": {"Ge7": "Si23 2.42, Si19 2.48, Ge8 2.51, As146 3.03", "Ge15": "H147 1.53, Si27 2.39, Si31 2.39, Ge16 2.50", "As146": "H148 1.53, Ge11 2.44, Ge7 3.03", "H147": "Ge15 1.53"}, "loewdin_charges_e": {"Ge7": -0.1, "Ge15": 0.06, "As146": 0.01, "H147": -0.01, "mean of all atoms": 0.04}, "moments_muB": {"cell": 0.0, "Ge16": -0.54, "As146": 0.52}, "gap_eV": {"r²SCAN+rVV10": 0.46, "HSE06-D3(BJ)": 0.75}, "dipole_e_Å": -0.04}, {"state": "the path's end", "is": "a minimum", "energy_eV": -0.01, "lengths_Å": {"H147–Ge15": 1.53, "As146–Ge7": 2.56, "As146–H147": 5.83}, "stiff_vibrations_per_cm": [2068, 2106], "bonded_neighbours_Å": {"Ge7": "Si23 2.37, Si19 2.44, Ge8 2.51, As146 2.56", "Ge15": "H147 1.53, Si27 2.40, Si31 2.40, Ge16 2.50", "As146": "H148 1.53, Ge7 2.56, Ge11 2.56", "H147": "Ge15 1.53"}, "loewdin_charges_e": {"Ge7": 0.02, "Ge15": 0.06, "As146": 0.04, "H147": -0.01, "mean of all atoms": 0.04}, "moments_muB": {"cell": 0.0, "Ge16": -0.55, "Ge8": 0.54}, "gap_eV": {"r²SCAN+rVV10": 0.72, "HSE06-D3(BJ)": 1.08}, "dipole_e_Å": 0.0}]}, "structures": {"about": "Positions in Å of the reacting groups and the atoms that hold them, with the vacuum along +z. The slab is periodic in its plane, so two bonded atoms may be printed a cell apart. The minima and saddles are r²SCAN+rVV10's.", "the path's start": "Ge7 8.15 3.86 15.40; Ge8 10.53 3.80 14.62; Ge11 8.32 7.64 15.03; Ge15 8.42 11.51 14.98; Ge16 10.87 11.56 14.94; Si19 7.76 2.06 13.80; Si23 7.79 5.67 13.79; Si27 7.77 9.58 13.75; Si31 7.75 13.44 13.76; As146 7.48 7.58 17.32; H147 7.57 9.10 17.43; H148 6.04 7.66 16.83", "saddle 1": "Ge7 8.16 3.86 15.43; Ge8 10.53 3.80 14.64; Ge11 8.33 7.76 15.01; Ge15 8.38 11.39 15.02; Ge16 10.88 11.53 15.00; Si19 7.76 2.05 13.82; Si23 7.77 5.71 13.86; Si27 7.82 9.59 13.57; Si31 7.73 13.39 13.83; As146 7.56 8.72 17.14; H147 7.87 10.52 16.41; H148 6.14 8.84 16.59", "saddle 2": "Ge7 8.16 4.04 15.32; Ge8 10.56 3.82 14.64; Ge11 8.34 7.58 15.02; Ge15 8.38 11.54 15.06; Ge16 10.88 11.56 15.02; Si19 7.72 2.08 13.87; Si23 7.82 5.73 13.62; Si27 7.75 9.59 13.83; Si31 7.76 13.45 13.75; As146 7.63 6.46 17.07; H147 7.80 11.59 16.48; H148 6.20 6.35 16.53", "the path's end": "Ge7 8.38 4.11 15.02; Ge8 10.88 3.87 15.00; Ge11 8.37 7.46 15.02; Ge15 8.38 11.52 15.08; Ge16 10.88 11.55 15.03; Si19 7.71 2.04 13.90; Si23 7.87 5.79 13.43; Si27 7.74 9.54 13.89; Si31 7.76 13.43 13.77; As146 7.64 5.78 16.81; H147 7.81 11.60 16.50; H148 6.22 5.78 16.24"}, "notes_on_the_results": {"doubts": ["A further relaxation, which began with an unpaired electron on each lone dangling bond, lowered the path's end by 0.15 eV in r²SCAN+rVV10, and the values use that form. The way to it wasn't calculated, and any other state with two such bonds may be too high by about as much.", "In at least one state a bare dimer is flat, with opposed spins, where the clean face's are buckled. ", "The total spin changes between the path's start and saddle 1. The crossing between the spin states wasn't calculated, and may lie higher or slow the step.", "The total spin changes between saddle 1 and intermediate 1. The crossing between the spin states wasn't calculated, and may lie higher or slow the step.", "The program warned of the electronic state or energy of saddle 1 (uncompensated moments)."]}, "run_times": ["relaxations with the learned potential PET-MAD and D3(BJ) (148 atoms): 68 s on 8 vCPUs (Intel Xeon).", "r²SCAN+rVV10 relaxation in our DFT code, with the learned potential PET-MAD choosing the steps, 9 runs (148 to 150 atoms): 91 to 215 s each on 16 vCPUs (AMD EPYC, Intel Xeon).", "r²SCAN+rVV10 single point in our DFT code, with a search for lower electronic states, 16 runs (148 atoms): 98 to 1,131 s each on 16 vCPUs (AMD EPYC, Intel Xeon, Intel Xeon 6975P-C, Intel Xeon Platinum 8259CL, Intel Xeon Platinum 8488C).", "search for the step's paths with the learned potential PET-MAD and D3(BJ) (148 atoms): 3,793 s on 16 vCPUs (AMD EPYC).", "r²SCAN+rVV10 search for saddles and their ends in our DFT code, with the learned potential PET-MAD choosing the steps, 2 runs (148 atoms): 9,466 to 18,249 s each on 16 vCPUs (Intel Xeon).", "rev-vdW-DF2 single point in our DFT code, with a search for lower electronic states, 2 runs (148 atoms): 89 to 145 s each on 16 vCPUs (AMD EPYC).", "RPBE single point in our DFT code, with a search for lower electronic states, 2 runs (148 atoms): 60 to 79 s each on 16 vCPUs (AMD EPYC).", "HSE06-D3(BJ) single point in our DFT code, with a search for lower electronic states (148 atoms): 23 s on one H200.", "rev-vdW-DF2 single points on 2 structures in our DFT code, with a search for lower electronic states (148 atoms): 786 s on 16 vCPUs (Intel Xeon).", "RPBE single points on 2 structures in our DFT code, with a search for lower electronic states (148 atoms): 300 s on 16 vCPUs (AMD EPYC).", "HSE06-D3(BJ) single points on 2 structures in our DFT code, with a search for lower electronic states (148 atoms): 64 s on one H100.", "r²SCAN+rVV10 force constants by finite differences in our DFT code, 7 runs (148 atoms): 719 to 6,022 s each on 16 vCPUs (AMD EPYC, Intel Xeon).", "rev-vdW-DF2 single points on 3 structures in our DFT code, with a search for lower electronic states (148 atoms): 792 s on 16 vCPUs (Intel Xeon).", "RPBE single points on 3 structures in our DFT code, with a search for lower electronic states (148 atoms): 671 s on 16 vCPUs (AMD EPYC).", "HSE06-D3(BJ) single points on 3 structures in our DFT code, with a search for lower electronic states (148 atoms): 4,580 s on 16 vCPUs (Intel Xeon).", "search for the lowest product with the learned potential PET-MAD and D3(BJ) (148 atoms): 645 s on 16 vCPUs (AMD EPYC).", "HSE06-D3(BJ) single point in our DFT code, with a search for lower electronic states (148 atoms): 928 s on 16 vCPUs (Intel Xeon)."]}